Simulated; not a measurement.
{"film": "CoSi2", "face": "CoSi₂(110)", "precursor": "CoCl2", "co_reactants": ["SiHCl3", "H2"], "about": "A calculated cycle of thermal atomic layer deposition (ALD), in growth on one face of the film itself, so it says nothing of nucleation on another material. Its values are calculated, and use a measurement only where they say so. The precursor and the process may never have been tried, and volatility wasn't calculated. * marks an adsorbed species, (g) a gas and (s) a solid. Formulas show which atoms are joined, and no multiple bonds.", "caveat": "In rev-vdW-DF2's tests of this slab with Cl, CO and an adatom, a finer k-mesh than the energies' moved an energy of adsorption by up to 0.03 eV (1.8%), a wider cell (where the site was the same) by 0.02 eV (1.3%), and more held layers by 0.03 eV (1.8%), where the percentages are of those energies' mean size.", "series": ["Thermal ALD on CoSi₂(110) with SiHCl3 and then H2, in which the metal's precursor changes", "Thermal ALD on CoSi₂(110) from CoCl2, in which the co-reactant changes", "Thermal ALD from CoCl2 and SiHCl3 and then H2, in which the film or its face changes"], "conditions": "CoCl2 at 10 Pa for 2 s, then SiHCl3 at 100 Pa for 10 s, then H2 at 100 Pa for 10 s, each followed by 5 s in vacuum. Single CoCl2 units are in equilibrium with larger molecules, which are taken to land as such units with no barrier.", "method": {"slab": "The slab was cut from the crystal at rev-vdW-DF2's lattice (a = 5.349 Å), and is 7.6 Å thick, with its lowest 60% of atoms held and Co and Si outermost. In rev-vdW-DF2 its surface energy is 16% above that of the lowest face that was tried, (111), at chemical potentials midway between those of the film's equilibria with its two neighbouring solids.", "dft": "Plane-wave PAW DFT in our DFT code. Each adsorbed fragment and each step was calculated alone on a slab about 11 to 14 Å wide. Learned potentials proposed poses and paths, and rev-vdW-DF2 gave the structures and the adsorbates' harmonic vibrations. r²SCAN+rVV10, optB88-vdW and RPBE are single points on those. optB88-vdW is close kin to rev-vdW-DF2, so their agreement shows little. RPBE has no dispersion, and can leave a molecule unbound on those structures, which acts as a false barrier to its landing, so its kinetics means little for bulky precursors.", "network": "The steps were listed by rule: the loss of each ligand, the scissions of small fragments, chosen transfers of H and of ligands, and the ways to volatile products. A step outside that list may be faster. A metal complex or silane that any of our cycles doses is taken only in the pose in which it lands, even where a step makes it on the face. Some have a form that is lower by 0.2 to about 2 eV, so such a step can be far too slow.", "rates": "Harmonic transition-state theory, on the adsorbates' own modes less a saddle's lowest, with those under 50 cm⁻¹ raised to that, and ideal gases with their full entropy. There's no tunnelling, and equivalent paths count once. Diffusion and a molecule's landing in its adsorbed state are assumed to have no barrier. An atom joins or leaves a solid, with no barrier, as a bare adatom. On a flat face a lone one usually lies well above the solid, so the last ligand may leave more easily at a real step or island. A metal atom can also do so with one of the face's O, as at a kink, and in a further run with one halogen. Either can give etching, which may or may not be real. Where DFT's layers of a compound film's own elements, or of Al or Zn, gather into islands, atoms also pass straight between those and the solids, which can speed etching as well as growth, though a step's values are a lone adatom's. Other atoms first have to leave theirs.", "simulation": "Our own mean-field rate equations, with 15 sites a nm² and nothing fitted to measurements, ran from the clean face for up to 100 cycles. Residues can go on building up for thousands, so even a growth that isn't marked as still changing may later fall, or stop. By-products never return, one with a metal, Si or B but no C or H leaves no faster than its vapour pressure in that functional allows (where it isn't also a reactant, and the calculated solids and 100 Pa of O2 can make it up; RPBE's is often many powers of ten above the others', and can give false etching), and the face keeps its structure. In a cycle, residues stay on top and block the face, and a solid that their chemical potentials favour is only noted. The precursor was also run by itself, on the steps that all its cycles on this face share, and once more with its metal's carbides, nitrides, oxides and phosphides free to grow and one atomic layer of the film within reach. Any carbon of its own can also become graphite, with no barrier, in a third such run, and in no other. In those three its own O, and its N except on a nitride, are crowded as its other fragments are. No other solid has a surface of its own, so the model can miss the growth of an oxide that ends a real window. The cycles ended sooner only where they repeated exactly, or were very slow to integrate. Any others are marked as still changing if their deposit varied by over 5% plus 0.005 atoms a nm² in the last 30, unless they swing. A swing's mean can depend on the time steps. The metal and each calculated compound of the film's two elements can grow, with no barrier to nucleation or to mixing, though a bare metal atom reaches a compound only through its pure solid, and one atomic layer of the earlier film can react in each cycle, or in the whole of a reactant's run by itself. Many windows rest on that depth. Si or B that nothing takes up stays adsorbed, so its dose limits itself by assumption. Bare foreign adatoms that are under 1e-20 a site name no solid, unless the face also holds islands of them, or bare carbon chains.", "crowding": "A fragment's binding weakens as in DFT's layers of it, or of one with the same two or more atoms other than H, and steeply beyond the densest, which a small cell can make too sharp for a large ligand. Any other, and NH3, is raised by the layer's spreading pressure times its van der Waals footprint, and if it's volatile by at most its binding. Any attraction in DFT's layers is left out, unless single atoms gather into islands. A gas with a calculated vapour pressure counts as volatile above 1e-4 Pa, a sharp switch that can itself start or stop the growth. Only this cycle's own layers lend their curves, so another cycle on this face may crowd the same fragment differently. A molecule that may lie on top of the layer takes almost no room, so one that evaporates slowly can pile up past a layer. A metal complex's saddle is raised as its reactants are, and any other by the mean of its two sides. There are no hydrogen bonds between unlike species, so NH3 and H2O are hindered too much. In 5678 of our rev-vdW-DF2 calculations of a fragment or a saddle in a layer of another, made after this rule was chosen, the mean rise was 0.52 eV, and 0.80 eV by this rule, whose mean error was 0.50 eV (77% of the rises' mean size). 40% of those layers were of O, CO, Cl or F, and 75% on pure metals. A full layer can jam, since a step's products need their whole size in it, which can give a false lack of growth. Growth can be very sensitive to those sizes: making one residue 7% smaller cut one cycle's a hundredfold, and giving fragments that differ only in H their own sizes, in place of one, moved some onsets by over 200 K, in several functionals alike. The model also assumes that H crowds only H, that bare metal atoms crowd only each other, that a co-reactant's own O, N, halogen, Si, B, Al or Zn species crowd only each other (but for O beside a halide or oxide precursor), and that all the rest crowd each other. In DFT's layers those groups do crowd each other. The assumption stands in for a real layer's defects and for reactions on top of it, so the groups' amounts can add up to more than a real face holds. One further run has a single group."}, "checks_against_measurements": ["This model missed our pass mark against published processes (70% of each outcome right, and temperatures within 50 K, better than guessing their median and 75% in order). So did an earlier version, whose cases guided its changes. It ran at its own doses, on flat faces, and is fitted to no case, but wasn't built blind to any. Growth counted, self-limited or not, at any temperature that the paper tried, unless one foreign solid stayed favoured. The figures are rev-vdW-DF2's. Its new cases are too few for a pass. Of 6 processes that grew the metal, it grew it in 3, but all of those are just old cases with one more dose. In 6 that grew an oxide or a nitride, it grew no metal, but nothing else either. For 7 precursors, its temperatures of decomposition were a mean 219 K from the published ones (42% of the absolute temperature; +162 K with its sign), or 120 K (23%; +40 K) if their carbon can become graphite, against 85 K for guessing their median. Many of the published ones are only upper bounds, and one is disputed. On the old cases, which are no test of the changes, it grew the metal in 19 of the 24 that did (RPBE in 4, and rev-vdW-DF2 in 2 if every adsorbate crowds every other), and wrongly in 3 of the 11 that didn't. It was off by 78 K (16%; +58 K) in 18 lowest reported temperatures of growth, against 47 K for guessing, and by 267 K (50%; +255 K) in 8 of decomposition, or 126 K (24%; +37 K) with graphite, against 86 K. Temperatures outside 50 to 650 °C count as those ends, and without graphite 9 of the 15 precursors didn't decompose below 650 °C. Most of the processes that grew the metal burn the ligands of Ru, Rh or Ir, and none confirms the model's growth from a chloride, or of a silicide or an aluminide.", "The model also missed our pass mark on published processes for Co, Cu, Ni, Pt, W and four nitrides, with no silicide or aluminide among them. They were listed beforehand, but the model was then changed after runs on closely related cycles, and a few weren't calculated. In rev-vdW-DF2 it grew the metal in 13 of 15 that did (7 if every adsorbate crowds every other, and 4 in RPBE), though two of those were only a Cu precursor's own decomposition. The count stayed at 13 until more of nitrogen's steps were added, which made it 14, but that came after these results had been seen, so the gain is no test. It grew the metal in just 2 of 12 more that had been set aside as poorer tests. It grew a conducting nitride in 2 of 10 that did, and only from 450 °C. Of 28 that gave an oxide, another nitride or nothing, it wrongly grew the conductor in 11 (4 with that crowding), and nothing in 14. With O₂ or O₃ as the only co-reactant, all 12 processes of Co, Cu, Ni and W really gave oxides, but it gave the metal in 7. It was off by a mean 122 K (23% of the absolute temperature; +89 K with its sign) in 11 lowest reported temperatures of growth, most of all on the nitrides, against 79 K for guessing their median. In 11 temperatures of decomposition, many only bounds and none on Cu or Ni, it was off by 264 K (51%; +264 K), or 135 K (26%; +84 K) with graphite, against 66 K. Those figures count as 650 °C the 2 that didn't grow below that, and the 7 that didn't decompose (1 with graphite).", "Against the tabulated enthalpies of 26 whole reactions of 12 precursors (halides, carbonyls and RuO₄), for each molecule of precursor, the mean absolute error was 1.57 eV (47% of the mean size) in rev-vdW-DF2, 1.59 (47%) in r²SCAN+rVV10, 1.94 (57%) in optB88-vdW and 1.76 (52%) in RPBE. Every one was too far uphill in every method, so the methods' spread doesn't show this error. VASP repeated three of them in all but RPBE, and was a further 0.05 to 0.36 eV uphill (2% to 13% of the error). In rev-vdW-DF2, 93 differences between them of over 0.3 eV (5.1 on average) were 15% off, and 95% had the right sign. So rev-vdW-DF2 missed our pass mark (0.5 eV and 15%). For 3 that burn two precursors' ligands, the mean absolute error was 5.53 eV (8.9% of the mean size) in rev-vdW-DF2, 4.46 (7.1%) in r²SCAN+rVV10, 5.67 (9.1%) in optB88-vdW and 4.88 (7.8%) in RPBE. So rev-vdW-DF2 missed our pass mark (the same).", "Against 15 barriers of small molecules on Ru, Rh, Ir and NiAl, derived from measurements (three are those of functionals that match molecular beams, one of them RPBE), the mean absolute error was 0.41 eV (46% of the mean size) in rev-vdW-DF2, 0.50 (55%) in r²SCAN+rVV10, 0.35 (39%) in optB88-vdW and 0.16 (18%) in RPBE. On average rev-vdW-DF2 put the 7 from the gas 0.56 eV (77%) too low, the 5 splittings on the surface 0.29 eV (31%) too low and the 3 recombinations 0.28 eV (22%) too high. In rev-vdW-DF2, 29 differences between them of over 0.2 eV (0.87 on average) were 58% off, and 86% had the right sign. So rev-vdW-DF2 missed our pass mark (0.2 eV and 25%, with differences under 50% off and 85% right in sign). RPBE met it. Trends between faces are barely tested. No measured case had a halogen, a precursor or a large ligand, or was on Mo or a silicide.", "Against 9 binding energies of H, O and small molecules on Ru, Rh and Ir, derived from measurements, the mean absolute error was 0.33 eV (29% of the mean size) in rev-vdW-DF2, 0.49 (43%) in r²SCAN+rVV10, 0.33 (29%) in optB88-vdW and 0.29 (25%) in RPBE. In rev-vdW-DF2, all of them were too strong. RPBE's error is mostly that of NH₃ and two alkanes, which it binds too weakly or not at all. In rev-vdW-DF2, 7 differences between them of over 0.2 eV (0.61 on average) were 25% off, and 100% had the right sign. So rev-vdW-DF2 missed our pass mark (0.2 eV and 25%, with differences under 50% off and 85% right in sign). Trends between faces are barely tested. No measured case had a halogen, a precursor or a large ligand, or was on Mo or a compound."], "this_network": {"fragments": 23, "steps": {"with a saddle": 28, "with no saddle on their lowest proposed path": 1, "dropped, since a fragment of theirs falls apart by itself": 2}, "layers": 7}, "how_steps_are_given": "Each functional's list is the reaction energy and the barrier (electronic, in eV), and log10 of the rate constant per second at 200, 300 and 400 °C. All are for the bare face, and count from reactants that lie apart, so crowding changes them. A rate is the constant times each reactant's coverage, and a landing's is for one site at its dose's pressure. The bonds and the prefactor are rev-vdW-DF2's, and the prefactor goes with the electronic barrier at 300 °C. The lists of fastest steps rank only scissions, chosen transfers and desorption, and not additions or most other reverse steps, which may be faster.", "cycle": {"simulation": "rev-vdW-DF2's at 200 °C", "outcome": "self-limited growth, off the film's composition", "its last cycle's balance for each Co atom, to two figures, without traces but with side reactions, which an endless supply of gas can make huge": "0.33 [CoCl2]2(g) + 0.34 CoCl2(g) + 3.3 SiHCl3(g) → 0.43 Co2Si(s) + 0.14 CoSi(s) + 2.7 SiCl4(g) + 1.2 H2(g) + HCl(g)", "route": "One closed route along that cycle's net flows, for one unit of Co2Si. Others run beside it, so its net reaction needn't be the balance. On balance this route takes up no H2.", "net": {"reaction": "[CoCl2]2(g) + 8 SiHCl3(g) → Co2Si(s) + 7 SiCl4(g) + 4 H2(g)", "electronic energy, and free energy at 200, 300 and 400 °C with each gas at 1 bar, in eV": {"rev-vdW-DF2": [-5.72, -5.85, -5.85, -5.84], "r²SCAN+rVV10": [-4.6, -4.72, -4.72, -4.72], "optB88-vdW": [-5.21, -5.34, -5.33, -5.33], "RPBE": [-4.12, -4.25, -4.25, -4.24]}, "agreement": "The functionals agree on the sign at 300 °C, where they differ by up to 1.60 eV, or 32% of its mean size.", "by_other_methods": {"about": "Enthalpy at 298 K, partly from measurement. The gases and the solid's free atoms are in each method, in Gaussians, with rev-vdW-DF2's vibrations. The atoms condense by their elements' measured enthalpies of sublimation (CRC Handbook, 2000), and a compound forms from its elements in rev-vdW-DF2. It has no spin–orbit coupling, whose lowering of a heavy atom would put deposition further downhill. No rate or simulation uses it. Against the tabulated enthalpies of 12 reductions of gaseous halides and oxides by H₂, the mean absolute error was 0.46 eV (20% of the mean size) in ωB97M-V, 0.55 (23%) in ωB97M(2) and 0.35 (15%) in CCSD(T). So ωB97M-V missed our pass mark (0.5 eV and 15%). On the 26 reactions by which the slabs' methods were checked, the mean absolute error was 0.72 eV (21% of the mean size) in ωB97M-V, 0.85 (25%) in ωB97M(2) and 0.32 (9.4%) in CCSD(T). On the 3 that burn ligands, the mean absolute error was 1.68 eV (2.7% of the mean size) in ωB97M-V, 1.68 (2.7%) in ωB97M(2) and 0.32 (2.1%) in CCSD(T) (on the 1 that gave a value). No scored case had Rh or Ir. The double hybrid ωB97M(2) can break down on Ni and Co complexes: it gives 4.0 eV for Ni(CO)4 → Ni + 4 CO, over twice CCSD(T)'s 1.9. No scored case had Co.", "enthalpy_at_25_°C_eV": {"ωB97M-V": -4.96, "ωB97M(2)": -4.68}}}, "doses": [{"dose": "CoCl2", "sum": "[CoCl2]2(g) → 2 CoCl* + 2 Cl*", "steps": [{"step": "[CoCl2]2(g) → 2 CoCl2*", "rev-vdW-DF2": [-5.48, 0.0, 3.7, 3.6, 3.3], "r²SCAN+rVV10": [-4.46, 0.0, 3.7, 3.5, 2.7], "optB88-vdW": [-5.31, 0.0, 3.7, 3.6, 3.1], "RPBE": [-3.5, 0.0, 3.1, 1.4, 0.1]}, {"step": "CoCl2* → CoCl* + Cl*", "times": "2", "rev-vdW-DF2": [-0.86, 0.24, 11.1, 11.6, 11.9], "r²SCAN+rVV10": [-1.0, 0.1, 12.6, 12.8, 12.9], "optB88-vdW": [-0.68, 0.35, 10.0, 10.6, 11.1], "RPBE": [-0.76, 0.34, 10.1, 10.7, 11.2], "bonds_at_the_saddle": "Co–Cl 2.44 Å", "log10_prefactor": 13.7}]}, {"dose": "SiHCl3", "sum": "2 CoCl* + 8 SiHCl3(g) + 2 Cl* → Co2Si(s) + 7 SiCl4(g) + 4 H2(g)", "steps": [{"step": "SiHCl3(g) → SiHCl3*", "times": "8", "rev-vdW-DF2": [-0.43, 0.0, 4.8, 4.8, 4.8], "r²SCAN+rVV10": [-0.48, 0.0, 4.8, 4.8, 4.8], "optB88-vdW": [-0.53, 0.0, 4.8, 4.8, 4.8], "RPBE": [0.24, 0.24, -1.4, -0.7, -0.2]}, {"step": "SiHCl3* → SiCl3* + H*", "times": "8", "note": "Its lowest proposed path had no saddle. Any further barrier is the height of a pose on that path over the lowest one.", "rev-vdW-DF2": [-0.87, 0.0, 13.0, 13.1, 13.1], "r²SCAN+rVV10": [-1.07, 0.0, 13.0, 13.1, 13.1], "optB88-vdW": [-0.74, 0.0, 13.0, 13.1, 13.1], "RPBE": [-0.56, 0.0, 13.0, 13.1, 13.1], "log10_prefactor": 13.1}, {"step": "SiCl3* → SiCl2* + Cl*", "rev-vdW-DF2": [-0.01, 0.15, 10.9, 11.2, 11.4], "r²SCAN+rVV10": [-0.1, 0.13, 11.2, 11.4, 11.6], "optB88-vdW": [0.0, 0.17, 10.6, 11.0, 11.2], "RPBE": [0.01, 0.17, 10.6, 11.0, 11.2], "bonds_at_the_saddle": "Cl–Si 2.56 Å", "log10_prefactor": 12.5}, {"step": "SiCl2* → SiCl* + Cl*", "rev-vdW-DF2": [-0.48, 0.34, 9.2, 9.9, 10.3], "r²SCAN+rVV10": [-0.7, 0.31, 9.6, 10.1, 10.5], "optB88-vdW": [-0.32, 0.47, 7.9, 8.7, 9.3], "RPBE": [-0.48, 0.35, 9.2, 9.8, 10.2], "bonds_at_the_saddle": "Si–Cl 2.61 Å", "log10_prefactor": 12.8}, {"step": "SiCl* → Cl* + Si*", "rev-vdW-DF2": [0.43, 0.95, 2.8, 4.5, 5.8], "r²SCAN+rVV10": [0.47, 1.23, -0.3, 2.0, 3.6], "optB88-vdW": [0.31, 0.86, 3.8, 5.4, 6.5], "RPBE": [0.6, 1.21, 0.0, 2.2, 3.8], "bonds_at_the_saddle": "Si–Cl 2.77 Å", "log10_prefactor": 12.9}, {"step": "CoCl* → Co* + Cl*", "times": "2", "rev-vdW-DF2": [-0.51, 0.05, 11.8, 11.8, 11.9], "r²SCAN+rVV10": [-0.54, 0.11, 11.1, 11.3, 11.4], "optB88-vdW": [-0.54, 0.0, 12.3, 12.3, 12.3], "RPBE": [-0.55, 0.0, 12.5, 12.5, 12.4], "bonds_at_the_saddle": "Co–Cl 2.80 Å", "log10_prefactor": 12.3}, {"step": "SiCl3* + Cl* → SiCl4*", "times": "7", "rev-vdW-DF2": [0.99, 1.46, -3.2, -0.5, 1.4], "r²SCAN+rVV10": [1.09, 1.69, -5.7, -2.5, -0.3], "optB88-vdW": [0.89, 1.39, -2.5, 0.1, 1.9], "RPBE": [0.53, 1.34, -1.9, 0.6, 2.3], "bonds_at_the_saddle": "Si–Cl 2.06 Å", "log10_prefactor": 12.3}, {"step": "SiCl4* → SiCl4(g)", "times": "7", "rev-vdW-DF2": [0.42, 0.42, 11.8, 12.4, 12.7], "r²SCAN+rVV10": [0.51, 0.51, 10.9, 11.6, 12.1], "optB88-vdW": [0.53, 0.53, 10.6, 11.4, 11.9], "RPBE": [-0.26, 0.0, 13.0, 13.1, 13.1], "log10_prefactor": 16.1}, {"step": "2 H* → H2*", "times": "4", "rev-vdW-DF2": [0.13, 0.34, 10.7, 11.4, 11.8], "r²SCAN+rVV10": [0.29, 0.49, 9.2, 10.1, 10.7], "optB88-vdW": [0.09, 0.34, 10.7, 11.4, 11.8], "RPBE": [0.07, 0.31, 11.1, 11.7, 12.1], "bonds_at_the_saddle": "H–H 1.38 Å", "log10_prefactor": 14.4}, {"step": "H2* → H2(g)", "times": "4", "rev-vdW-DF2": [0.39, 0.39, 11.3, 11.8, 12.2], "r²SCAN+rVV10": [0.52, 0.52, 9.9, 10.7, 11.2], "optB88-vdW": [0.36, 0.36, 11.6, 12.1, 12.4], "RPBE": [0.22, 0.22, 13.0, 13.1, 13.1], "log10_prefactor": 15.3}, {"step": "Co* → Co(s)", "times": "2", "reaction_energy_eV": {"rev-vdW-DF2": 1.18, "r²SCAN+rVV10": 1.08, "optB88-vdW": 1.07, "RPBE": 1.26}}, {"step": "2 Co(s) + Si* → Co2Si(s)", "reaction_energy_eV": {"rev-vdW-DF2": -1.32, "r²SCAN+rVV10": -0.97, "optB88-vdW": -1.18, "RPBE": -1.12}}]}]}, "competing_reactions": {"fastest_steps_of_each_reactant_and_ligand": {"CoCl2*": [{"step": "CoCl2* → CoCl* + Cl*", "values": "as above"}, {"step": "CoCl2* + Si* → CoCl* + SiCl*", "note": "Its top is the highest of several saddles.", "rev-vdW-DF2": [-1.29, 0.44, 8.3, 9.1, 9.6], "r²SCAN+rVV10": [-1.47, 0.61, 6.4, 7.5, 8.3], "optB88-vdW": [-1.0, 0.42, 8.5, 9.2, 9.8], "RPBE": [-1.36, 0.44, 8.2, 9.0, 9.6], "bonds_at_the_saddle": "Co–Cl 2.17 Å, Cl–Si 2.92 Å", "log10_prefactor": 12.9}, {"step": "CoCl2* + H* → CoCl* + HCl*", "rev-vdW-DF2": [0.23, -2.9, 0.3, 2.6], "r²SCAN+rVV10": [0.31, 1.67, -2.6, 0.6, 2.8], "optB88-vdW": [0.37, 1.64, -2.3, 0.8, 3.0], "RPBE": [0.16, 1.25, 1.9, 4.3, 6.0], "bonds_at_the_saddle": "Co–Cl 3.73 Å, Cl–H 1.30 Å", "log10_prefactor": 15.3}, {"step": "CoCl2* → CoCl2(g)", "rev-vdW-DF2": [3.52, 3.52, -18.9, -12.5, -8.1], "r²SCAN+rVV10": [2.94, 2.94, -12.7, -7.4, -3.7], "optB88-vdW": [3.4, 3.4, -17.6, -11.5, -7.2], "RPBE": [2.27, 2.27, -5.7, -1.6, 1.2], "log10_prefactor": 18.4}], "SiHCl3*": [{"step": "SiHCl3* → SiCl3* + H*", "values": "as above"}, {"step": "SiHCl3* → SiHCl3(g)", "rev-vdW-DF2": [0.43, 0.43, 12.1, 12.7, 13.1], "r²SCAN+rVV10": [0.48, 0.48, 11.6, 12.3, 12.8], "optB88-vdW": [0.53, 0.53, 11.1, 11.9, 12.4], "RPBE": [-0.24, 0.0, 13.0, 13.1, 13.1], "log10_prefactor": 16.5}, {"step": "SiHCl3* → SiHCl2* + Cl*", "rev-vdW-DF2": [-0.89, 0.37, 8.5, 9.1, 9.5], "r²SCAN+rVV10": [-1.13, 0.3, 9.2, 9.7, 10.1], "optB88-vdW": [-0.76, 0.46, 7.5, 8.3, 8.8], "RPBE": [-0.6, 0.67, 5.2, 6.4, 7.2], "bonds_at_the_saddle": "Si–Cl 2.15 Å", "log10_prefactor": 12.3}], "H2*": [{"step": "H2* → 2 H*", "rev-vdW-DF2": [-0.13, 0.21, 12.0, 12.3, 12.5], "r²SCAN+rVV10": [-0.29, 0.2, 12.2, 12.5, 12.7], "optB88-vdW": [-0.09, 0.25, 11.7, 12.0, 12.3], "RPBE": [-0.07, 0.24, 11.8, 12.1, 12.3], "bonds_at_the_saddle": "H–H 1.38 Å", "log10_prefactor": 14.2}, {"step": "H2* → H2(g)", "values": "as above"}, {"step": "H2* + Cl* → HCl* + H*", "rev-vdW-DF2": [0.96, 1.17, 1.2, 3.2, 4.6], "r²SCAN+rVV10": [1.02, 1.33, -0.6, 1.8, 3.4], "optB88-vdW": [0.96, 1.17, 1.2, 3.2, 4.6], "RPBE": [0.85, 1.12, 1.6, 3.6, 5.0], "bonds_at_the_saddle": "H–H 0.97 Å, H–Cl 1.62 Å", "log10_prefactor": 13.5}]}, "the_precursor_alone": {"about": "One dose and purge of the precursor on the clean face at 400 °C, in rev-vdW-DF2's simulation.", "gases_given_off_less_taken_up_per_nm2": {"CoCl2(g)": -14, "Cl2(g)": 14, "[CoCl2]2(g)": -11, "SiCl4(g)": 9.7, "SiCl2(g)": 0.32}, "left_on_each_nm2": {"Co*": 5.0, "CoCl*": 4.9, "Cl*": 0.1}, "doubt": "For its gases to leave at 400 °C, the model's crowding has to weaken their binding: Cl2's by at least 1.6 eV. On a real face they may stay, or react in another way.", "one_of_its_routes": "CoCl2(g) → Co(s) + Cl2(g)", "steps": [{"step": "CoCl2(g) → CoCl2*", "rev-vdW-DF2": [-3.52, 0.0, 1.3, 2.7, 3.5], "r²SCAN+rVV10": [-2.94, 0.0, 2.1, 3.2, 3.7], "optB88-vdW": [-3.4, 0.0, 3.0, 3.6], "RPBE": [-2.27, 0.0, 3.7, 3.8, 3.8]}, {"step": "CoCl2* → CoCl* + Cl*", "values": "as above"}, {"step": "CoCl* → Co* + Cl*", "values": "as above"}, {"step": "2 Cl* → Cl2(g)", "note": "No minimum was found for Cl2*, whose pieces stand for it.", "rev-vdW-DF2": [3.93, 3.93, -25.5, -18.3, -13.3], "r²SCAN+rVV10": [4.42, 4.42, -30.7, -22.6, -17.0], "optB88-vdW": [3.95, 3.95, -25.8, -18.6, -13.5], "RPBE": [3.21, 3.21, -17.9, -12.1, -8.0], "log10_prefactor": 16.2}, {"step": "Co* → Co(s)", "values": "as above"}]}, "by_thermodynamics": {"about": "Each reactant's most favourable overall reaction by itself or with the film, whatever its rate, among the calculated solids and this network's gases, by rev-vdW-DF2's free energy at 300 °C.", "CoCl2": {"reaction": "3 CoSi2(s) + [CoCl2]2(g) → 5 CoSi(s) + SiCl4(g)", "electronic energy, and free energy at 200, 300 and 400 °C with each gas at 1 bar, in eV": {"rev-vdW-DF2": [-6.18, -5.7, -5.6, -5.5], "r²SCAN+rVV10": [-4.84, -4.35, -4.26, -4.16], "optB88-vdW": [-5.68, -5.19, -5.1, -5.0], "RPBE": [-5.32, -4.83, -4.74, -4.64]}, "agreement": "The functionals agree on the sign at 300 °C, where they differ by up to 1.34 eV, or 27% of its mean size."}, "SiHCl3": {"reaction": "SiHCl3(g) → 1/4 Si(s) + 3/4 SiCl4(g) + 1/2 H2(g)", "electronic energy, and free energy at 200, 300 and 400 °C with each gas at 1 bar, in eV": {"rev-vdW-DF2": [-0.01, -0.08, -0.09, -0.1], "r²SCAN+rVV10": [0.0, -0.07, -0.08, -0.09], "optB88-vdW": [0.0, -0.06, -0.07, -0.09], "RPBE": [0.08, 0.01, 0.0, -0.01]}, "agreement": "The functionals disagree on the sign at 300 °C, where they differ by up to 0.09 eV."}, "H2": "none"}, "decomposition_in_the_gas": {"method": "Single points in Gaussian bases in our DFT code, on PBE0-D3(BJ) structures, for the single steps that a search with the learned potential OrbMol-v2 found likeliest. Saddles have transition-state theory's rates, and bonds that break without one a ceiling, from rejoining at every collision. The rates are for 10 Pa of the vapour in 100 Pa of N2, and are forward ones alone, so less is lost where the products rejoin. Surfaces, chains and routes of several steps aren't counted, and can be far faster. Against 5 measured rates of silanes' and aluminium alkyls' eliminations at high pressure, the rates were off by a mean factor of 18.1 in ωB97M-V, 19.8 in PBE0-D3(BJ) and 86.0 in r²SCAN-D4. As free-energy barriers, in ωB97M-V, 8 differences between them of over 0.2 eV (0.68 on average) were 29% off, and 100% had the right sign. So ωB97M-V missed our pass mark (tenfold, with differences under 50% off and 85% right in sign). No transition metal's rate was checked, nor the slowing at low pressure. These rates aren't in the simulation.", "CoCl2": {"fastest_at_400_°C": "CoCl2 → CoCl + Cl", "doubts": ["The splitting of Co2Cl4 isn't counted as decomposition. In ωB97M-V, under 0.1% of the formula units in 10 Pa are single CoCl2 at 100 °C, and 99.2% at 400 °C. The total lacks their reactions with each other, and the oligomers' own channels."], "log10 of a ceiling on the calculated channels' forward rate per second at 200, 300 and 400 °C": {"ωB97M-V": [-34.8, -26.1, -20.5], "PBE0-D3(BJ)": [-35.9, -26.8, -21.1], "r²SCAN-D4": [-36.8, -27.6, -21.7], "ωB97M(2)": [-34.3, -25.6, -20.1], "CCSD(T)": [-36.7, -27.6, -21.9]}}, "SiHCl3": {"fastest_at_400_°C": "SiHCl3 → SiCl2 + HCl", "log10 of the calculated channels' forward rate per second at 200, 300 and 400 °C": {"ωB97M-V": [-18.0, -12.5, -8.6], "PBE0-D3(BJ)": [-16.2, -11.0, -7.4], "r²SCAN-D4": [-15.6, -10.5, -7.0], "ωB97M(2)": [-18.8, -13.1, -9.2], "CCSD(T)": [-18.4, -12.8, -8.9]}}, "H2": {"fastest_at_400_°C": "H2 → 2 H", "log10 of a ceiling on the calculated channels' forward rate per second at 200, 300 and 400 °C": {"ωB97M-V": [-39.8, -31.6, -25.8], "PBE0-D3(BJ)": [-38.0, -30.1, -24.5], "r²SCAN-D4": [-39.4, -31.3, -25.6], "ωB97M(2)": [-39.8, -31.6, -25.8], "CCSD(T)": [-40.2, -31.9, -26.1]}}}}, "simulated_growth": {"about": "Simulated every 25 °C. Growth is the metal's atoms a nm² in the last cycle, and counts from 0.15. It's unlimited, as in chemical vapour deposition, if it's over 30 or if a dose of the precursor by itself still deposits over a quarter as much after 200 to 1,900 s of it, on the shared steps, which lack any traps or routes that this cycle's add. That deposit may then still be changing, by tenfold or more. What one reactant deposits otherwise is named at about that share, and etching is a net loss of the metal. Such rates assume an endless supply of gas. Self-limited growth needn't be saturated, since the cycle may clear the residues that stop a reactant by itself. A window is where growth is self-limited, the metal's share of the deposit is within 9 at.% of the film's, the precursor doesn't go on depositing with its residues, and no foreign solid is named. One is named only if it's favoured at the end of every dose (in unlimited growth, of the precursor's), among the elements and the incomplete set of compounds, nearly all binary, that were calculated. The face also has to hold over one atom a nm² of each of its foreign elements, even if only in whole ligands, so a solid may be favoured within a window too. Of several, the one that gains most for each of its atoms is named, though another may be more stable. Where the cycles swing, and no solid passes that test in all of them, one that passes it in over half of them is named. All four functionals put every checked deposition from a halide, a carbonyl or RuO4 too far uphill, by about half of its enthalpy's mean size, so a lack of growth, or etching, may be false even where they agree.", "doubt": "For this halide the functionals may err downhill. rev-vdW-DF2's enthalpy of 1/2 [CoCl2]2(g) → Co(s) + Cl2(g) at 25 °C is 0.99 eV, 40% under ωB97M-V's 1.66 (which uses the metal's measured sublimation), and optB88-vdW's is near it. So their growth, above all by the precursor alone, may be false or begin too cold. Any metal from the precursor by itself grows at this compound face's rates, though it would soon cover the face, so such growth may be false. In rev-vdW-DF2 CoCl2's dose is over 10,000 times its vapour pressure at 50 to 225 °C, so it would probably just condense there. The model doesn't let it, so any growth there may be false. At 275 °C in r²SCAN+rVV10 the cycles don't settle, but swing, and their mean is given. Such swings need the model's uniform layer, and may not be real. In rev-vdW-DF2 at 150 to 175 and 225 to 400 °C a dose converts or removes nearly all of the main solid in the one layer within reach, so with a deeper reach it might go on.", "rev-vdW-DF2": {"outcomes": {"50 to 125 °C": "self-limited growth, off the film's composition", "150 to 175 °C": "self-limited growth, off the film's composition; a dose converts or removes nearly all of the main solid within reach, so the amounts may depend on that assumed depth", "200 °C": "self-limited growth, off the film's composition", "225 to 350 °C": "self-limited growth, off the film's composition; a dose converts or removes nearly all of the main solid within reach, so the amounts may depend on that assumed depth", "375 to 650 °C": "unlimited growth, off the film's composition; a dose converts or removes nearly all of the main solid within reach, so the amounts may depend on that assumed depth"}, "°C": [100, 150, 200, 250, 300, 350, 400], "Co in a cycle": [3.7, 2.6, 12, 27, 27, 29, 36], "Si in a cycle": [0.0085, 2.5, 6.7, 27, 27, 29, 36], "Co from the precursor alone": [0.0058, 0, 0.02, 0.19, 1.2, 5.0, 14], "where_the_layer_swings_from_cycle_to_cycle_so_that_the_last_ones'_mean_is_given": "150 °C"}, "r²SCAN+rVV10": {"outcomes": {"50 °C": "no growth of CoSi2, with solid CoCl2 favoured", "75 to 200 °C": "self-limited growth, off the film's composition", "225 to 550 °C": "self-limited growth, off the film's composition; a dose converts or removes nearly all of the main solid within reach, so the amounts may depend on that assumed depth", "575 to 650 °C": "etching; a dose converts or removes nearly all of the main solid within reach, so the amounts may depend on that assumed depth"}, "°C": [100, 150, 200, 250, 300, 350, 400], "Co in a cycle": [2.7, 3.7, 5.7, 12, 28, 26, 22], "Si in a cycle": [0, 0.026, 0.93, 7.2, 28, 27, 22], "Co from the precursor alone": [0, 0.008, 0, 0, 0, 0, 0], "where_the_layer_swings_from_cycle_to_cycle_so_that_the_last_ones'_mean_is_given": "275 °C", "at_50_°C_where_the_cycles_give_no_growth": {"left_on_each_nm2": {"Cl*": 9.4, "Co*": 5.0, "SiCl3*": 3.3, "CoCl*": 0.25}, "most_limiting_step": "CoCl* + H* → Co* + HCl*, in the dose and purge of H2. Its barrier on the bare face is 0.93 eV. Made ten times faster both ways, it raises the growth a few cycles later from 0.12 to 2.4, the most of 9 tried that pile up no residue. Over the last 20 of 200 more cycles the mean growth is 2.4 with that haste, and 0.12 without. It makes a bare adatom, which real growth may not need."}}, "optB88-vdW": {"outcomes": {"50 to 150 °C": "self-limited growth, off the film's composition", "175 to 550 °C": "self-limited growth, off the film's composition; a dose converts or removes nearly all of the main solid within reach, so the amounts may depend on that assumed depth", "575 to 600 °C": "unlimited growth, off the film's composition; a dose converts or removes nearly all of the main solid within reach, so the amounts may depend on that assumed depth", "625 to 650 °C": "etching; a dose converts or removes nearly all of the main solid within reach, so the amounts may depend on that assumed depth"}, "°C": [100, 150, 200, 250, 300, 350, 400], "Co in a cycle": [3.2, 4.3, 13, 25, 24, 21, 18], "Si in a cycle": [0.013, 0.33, 8.8, 25, 24, 21, 18], "Co from the precursor alone": [0, 0, 0, 0.0095, 0.072, 0.36, 1.1]}, "RPBE": {"outcomes": {"50 to 100 °C": "no growth of CoSi2", "125 to 150 °C": "self-limited growth, off the film's composition", "175 to 200 °C": "no growth of CoSi2", "225 to 250 °C": "self-limited growth, off the film's composition", "275 °C": "no growth of CoSi2", "300 to 350 °C": "etching", "375 to 650 °C": "etching; a dose converts or removes nearly all of the main solid within reach, so the amounts may depend on that assumed depth"}, "°C": [100, 150, 200, 250, 300, 350, 400], "Co in a cycle": [0.13, 0.33, 0.14, 0.22, -0.28, -0.84], "Si in a cycle": [0, 0.0055, 0.075, 0.13, -0.57, -3.5], "Co from the precursor alone": [0, 0, 0, 0.024, 0, 0, 0], "earlier_cycles_that_did_grow_where_the_last_doesn't,_if_ten_or_more": {"100 °C": 35, "175 °C": 14}, "at_100_°C_where_the_cycles_give_no_growth": {"left_on_each_nm2": {"Co*": 5.0, "CoCl*": 5.0, "SiCl*": 0.13}}}, "rev-vdW-DF2, if every adsorbate crowds every other": {"50 to 125 °C": "no growth of CoSi2, with solid CoCl2 favoured", "150 to 175 °C": "no growth of CoSi2", "200 to 275 °C": "self-limited growth, off the film's composition", "300 to 650 °C": "unlimited growth, off the film's composition"}, "rev-vdW-DF2, if a metal atom can join or leave the film with one halogen, as at a kink": {"50 to 125 °C": "self-limited growth, off the film's composition", "150 to 175 °C": "self-limited growth, off the film's composition; a dose converts or removes nearly all of the main solid within reach, so the amounts may depend on that assumed depth", "200 °C": "self-limited growth, off the film's composition", "225 to 350 °C": "self-limited growth, off the film's composition; a dose converts or removes nearly all of the main solid within reach, so the amounts may depend on that assumed depth", "375 to 650 °C": "unlimited growth, off the film's composition; a dose converts or removes nearly all of the main solid within reach, so the amounts may depend on that assumed depth"}}, "one_simulated_cycle": {"about": "Cycle 20 of rev-vdW-DF2's simulation at 200 °C, on each nm². Only the largest amounts are given.", "doses": [{"dose": "CoCl2", "gases_given_off_less_taken_up": {"SiCl4(g)": 5.5, "CoCl2(g)": -4.0, "[CoCl2]2(g)": -3.9, "Cl2(g)": 0.02}, "left_after_its_purge": {"Co*": 5.0, "CoCl*": 3.4, "Cl*": 3.2}, "change_in_solids": {"Co(s)": 23, "Co2Si(s)": -4.1, "CoSi(s)": -1.4}}, {"dose": "SiHCl3", "gases_given_off_less_taken_up": {"SiHCl3(g)": -41, "SiCl4(g)": 27, "H2(g)": 16, "HCl(g)": 8.6, "SiCl2(g)": 0.23}, "left_after_its_purge": {"Co*": 5.0, "CoCl*": 4.9, "SiCl3*": 3.1, "Cl*": 0.096, "SiCl*": 0.073}, "change_in_solids": {"Co(s)": -23, "Co2Si(s)": 10, "CoSi(s)": 0.92}}, {"dose": "H2", "gases_given_off_less_taken_up": {"HCl(g)": 3.1, "H2(g)": -2.6, "SiHCl3(g)": 2.1}, "left_after_its_purge": {"Co*": 5.0, "CoCl*": 5.0}, "change_in_solids": {"CoSi(s)": 2.2, "Co2Si(s)": -1.1}}]}, "simulated_window_up_to_400_°C": {"rev-vdW-DF2": "none", "r²SCAN+rVV10": "none", "optB88-vdW": "none", "RPBE": "none", "agreement": "No functional has one.", "rev-vdW-DF2, if every adsorbate crowds every other": "none", "rev-vdW-DF2, if a metal atom can join or leave the film with one halogen, as at a kink": "none", "self-limited growth, without the window's other conditions": {"rev-vdW-DF2": "50 to 350 °C", "r²SCAN+rVV10": "75 to 400 °C", "optB88-vdW": "50 to 400 °C", "RPBE": "125 to 150 and 225 to 250 °C"}}}